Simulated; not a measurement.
{"formula": "Na3Tm2ScTe6", "space_group": "C2/m", "property": "relaxed structure and formation energy", "method": {"name": "r²SCAN+rVV10", "program": "our DFT code"}, "notes": ["A learned potential took the relaxation's first steps, and DFT finished it. No distortion of lower symmetry was looked for, except any that an order of spins or orbitals brings, so the crystal may be unstable against one.", "The values with spin–orbit coupling rest on a further run, with no atom moved. All the others leave it out. In our tests on six compounds, our DFT code and VASP differed by 0.01 eV per atom on average in the coupling's effect on the formation energy.", "The hull is built from a list of measured and predicted phases of these elements, in the same method. Most of those were relaxed by a learned potential and then loosely by DFT, which in a few left the potential's cell as it was.", "A label such as Na1 counts that element's sites, in the structure's order.", "The formation energy is relative to bcc Na, hcp Tm (taken without spin, though weak 5d moments would lower that metal by about 25 meV per atom in r²SCAN with 4f frozen), hcp Sc (ferromagnetic in r²SCAN+rVV10, unlike the real metal; the moments lower that metal by about 40 meV per Sc atom) and trigonal Te.", "Our list of phases has no other structure of this formula, so none was compared.", "Tm is calculated as trivalent, with its 4f electrons held in the core, so their moment and levels are left out. Its PAW file is pslibrary's, regenerated with an added f projector that was set by agreement with VASP.", "Holding 4f in the core leaves false steps in formation energy from one lanthanide to the next. The energy above the hull mostly cancels these steps. A frozen 4f shell overstates the lanthanides' contraction. In our r²SCAN tests against measured cells, insulators' volumes were typically 2% too large with Pr or Nd and 1 to 2% too small with Dy to Tm, against 0.5% too large with Y, La or Lu. Tm's empty 4f level may really lie below the conduction band, and narrow the gap.", "The gap in r²SCAN+rVV10 is typically 20 to 30% too narrow, by our tests.", "With spin–orbit coupling a gap in r²SCAN+rVV10 is usually too narrow, so it needn't be nearer the real one than the gap without.", "Its values with spin–orbit coupling are our DFT code's without it, plus the changes that VASP finds in r²SCAN, since our DFT code can't add it with our PAW files that hold 4f electrons in the core."], "values": {"formation_energy_eV_per_atom": -1.497, "energy_above_hull_meV_per_atom": 3, "band_gap_eV": 1.26, "gap_is_direct": false, "least_direct_gap_eV": 1.87, "density_g_per_cm3": 5.68, "volume_Å3_per_atom": 29.66, "magnetic_order_without_4f_moments": "none", "formation_energy_with_spin_orbit_eV_per_atom": -1.483, "band_gap_with_spin_orbit_eV": 0.96, "least_direct_gap_with_spin_orbit_eV": 1.57, "dimensions_of_bonding": 3, "is_polar": false, "nearest_neighbours_Å": {"Sc–Te": 2.96, "Tm–Te": 3.03, "Na–Te": 3.17}, "neighbours": {"Na1": "6 Te (4 at 3.17 and 2 at 3.24 Å) [NaTe₆ octahedron, angles 83 to 97°]", "Na2": "6 Te (2 at 3.17, 2 at 3.19 and 2 at 3.21 Å) [NaTe₆ octahedron, angles 83 to 96°]", "Tm": "6 Te at 3.03 Å [TmTe₆ octahedron]", "Sc": "6 Te at 2.96 Å [ScTe₆ octahedron]", "Te1": "1 Sc at 2.96 Å, 2 Tm at 3.03 Å and 3 Na (2 at 3.19 and 1 at 3.24 Å)", "Te2": "1 Sc at 2.96 Å, 2 Tm at 3.03 Å and 3 Na (2 at 3.17 and 1 at 3.21 Å)"}, "lowest_mixture_of_other_formulas": [{"formula": "NaTmTe2", "space_group": "R-3m", "share_of_atoms": 0.667, "formation_energy_eV_per_atom": -1.544, "structure_is_by_analogy": true}, {"formula": "NaScTe2", "space_group": "R-3m", "share_of_atoms": 0.333, "formation_energy_eV_per_atom": -1.409, "structure_is_by_analogy": true}], "energy_above_that_mixture_meV_per_atom": 3}, "structure": {"cell": {"a": 7.446, "b": 12.897, "c": 7.817, "beta": 108.52}, "sites": [["Na", "2a", 0, 0, 0], ["Na", "4g", 0, 0.3306, 0], ["Tm", "4h", 0, 0.1663, 0.5], ["Sc", "2d", 0, 0.5, 0.5], ["Te", "4i", 0.2512, 0, 0.7292], ["Te", "8j", 0.239, 0.3372, 0.729]], "relaxed_in": "r²SCAN+rVV10", "before_relaxation": {"source": "a calculated one from the Alexandria database", "space_group": "C2/m", "cell": {"a": 7.512, "b": 13.013, "c": 7.955, "beta": 108.37}, "sites": [["Na", "2a", 0, 0, 0], ["Na", "4g", 0, 0.3303, 0], ["Tm", "4h", 0, 0.1662, 0.5], ["Sc", "2d", 0, 0.5, 0.5], ["Te", "4i", 0.251, 0, 0.7264], ["Te", "8j", 0.2376, 0.3375, 0.7259]]}}, "notes_on_the_results": {"notes": ["Through its 6 Te, each Na shares edges with 6 Na, 4 Tm and 2 Sc, and corners with 4 Tm and 2 Sc. Through its 6 Te, Tm shares edges with 6 Na, 3 Tm and 3 Sc, and corners with 6 Na. Through its 6 Te, Sc shares edges with 6 Na and 6 Tm, and corners with 6 Na.", "No moments survive from a start with parallel spins.", "The band gap is indirect, from Γ to the zone-boundary point k = (0, 1, 0). The least direct gap lies at Γ. Here k is in the reciprocal axes of the conventional cell.", "In VASP's r²SCAN, the gap with spin–orbit coupling is 0.97 eV, against 1.28 eV without it. Its band edges weren't searched for again with spin–orbit coupling, so its gap with that may be too wide."], "on_the_method": {"known_error": "On compounds with a large volume per atom in our tests, it missed measured formation enthalpies by 0.06 eV per atom and volumes by 1.7% on average. Its competing phases and elements may have used any of our builds. Put on one zero, their energies agreed within 0.13 meV per atom in nine of ten, but about one magnetic run in fifty ended in another state."}}, "run_times": {"relaxation_and_ground_state": ["The learned potential PET-OMat, first guess at the structure, which DFT may not use (12 atoms): 13 s on 4 vCPUs (Intel Xeon).", "Our DFT code, r²SCAN+rVV10 single point (12 atoms, 3×3×3 k-mesh, spin-polarised): 26 s on 4 vCPUs (Intel Xeon).", "Our DFT code, r²SCAN+rVV10 single point (12 atoms, 5×5×5 k-mesh): 12 s on 16 vCPUs (Intel Xeon).", "Our DFT code, r²SCAN+rVV10 relaxation (12 atoms, 3×3×3 k-mesh, 5 steps): 11 s on 16 vCPUs (Intel Xeon).", "Our DFT code, r²SCAN+rVV10 single point with band energies, 2 runs (12 atoms, 3×3×3 k-mesh): 10 s (bands at 32 k-points) and 17 s (bands at 69 k-points) on 16 vCPUs (Intel Xeon).", "Our DFT code, r²SCAN+rVV10 single point with band energies (12 atoms, 3×3×3 k-mesh, bands at 15 k-points): 16 s on 4 vCPUs (Intel Xeon)."]}}